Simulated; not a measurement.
{"formula": "LaIrCuSi2", "space_group": "I-4m2", "property": "Bader charges", "method": {"name": "r²SCAN, with Bader's analysis of the density", "program": "our DFT code", "known_error": "In our tests on over 100 crystals, our DFT code's and VASP's mean charges of an element differed by 0.01 e in the median, and by about 0.3 e at most, in perchlorates, where our DFT code's match a calculation with all the electrons."}, "notes": ["A Bader charge is not an oxidation state: in a salt it's usually smaller, and in an alloy it also counts how the atoms share the space.", "Our own script averages the atoms' charges, and gives any maximum of the density on a bond between two like atoms of a non-metal or metalloid to those atoms.", "Electrons between the atoms, as in an electride, count as an atom's unless the density has a maximum there.", "The values leave out spin–orbit coupling."], "values": {"mean_charges_e": {"La": 1.54, "Ir": -1.65, "Cu": -0.11, "Si": 0.11}, "mean_basin_volumes_Å3": {"La": 20.1, "Ir": 23.0, "Cu": 13.3, "Si": 15.3}}, "structure": {"cell": {"a": 4.151, "c": 10.111}, "sites": [["La", "2a", 0, 0, 0], ["Ir", "2c", 0, 0.5, 0.25], ["Cu", "2d", 0, 0.5, 0.75], ["Si", "4e", 0, 0, 0.3735]], "relaxed_in": "r²SCAN", "starting_structure": "a calculated one from the Open Quantum Materials Database"}, "ground_state": {"method": "r²SCAN", "program": "our DFT code", "energy_above_hull_meV_per_atom": 91, "magnetic_order": "none"}, "run_times": {"this_property": ["Our DFT code, r²SCAN single point with Bader charges (5 atoms, 972 k-points): 20 s on 4 vCPUs (Intel Xeon)."]}}